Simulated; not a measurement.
{"material": "amorphous SiO₂/largely crystalline HfO₂ with an oxide layer of 75% Ba and 25% Ge", "family": "dipole layers between amorphous silica and largely crystalline hafnia", "design": {"dopant": "Ba", "codopant": "Ge", "share": 25}, "added_cations_1e14_per_cm2": {"Ba": 5.44, "Ge": 1.81}, "method": "Learned potentials made this structure. NEP89 quenched the two films, and PET-MAD relaxed them, and then, with every mass set to 25 u, melted the middle of the stack at 5000 K, held it at 3200 K for 4.5 ps, cooled it to 1400 K in 9 ps and then to 100 K, and relaxed it. r²SCAN at 500 eV (PAW, Γ point, dipole correction) then relaxed it for up to 12 steps, towards 0.12 eV/Å. Atoms tagged 0 stayed where the potentials put them, and those tagged 2 moved as one body. The undoped stacks' and crystalline oxides' values were calculated beforehand in the DFT code, with the same PAW files. A threshold shift is the vacuum step of a blank, which is the same stack with a layer of HfO₂, less this stack's.", "check_against_measurements": "This method missed its check: for six elements, differences between mean shifts were 0.32 V off, where 0.25 was allowed and predicting no change gives 0.44. That supports a large change's direction, and not its size. The other quantities are unchecked. No measured shift was compared for Ba. No measured shift was compared for Ge.", "limits": "There is no silicon channel, gate metal or fixed charge, and the layer was put at the interface by hand. The potentials have no explicit long-range electrostatics. PET-MAD's energies favour large dipoles more than r²SCAN's do, so it probably exaggerates differences between layers. The slab's free faces can set its gap. The melt's height is fixed by an assumed volume for each oxide, which the added thickness mostly repeats.", "note": "This is one small glass. Its step scatters from glass to glass by 0.6 to 1.2 V, depending on the layer, so only the mean of many is a prediction. A state's shares are as the DFT code divides it among the atoms, and another division would give other shares.", "zero_of_the_shifts": "The blank only adds HfO₂ to HfO₂, which should shift nothing, yet its vacuum step lies 0.26 ± 0.05 V from that of the stack with no layer, for an unknown cause. So the zero of these shifts is unsure by about that much, and those from the blank were mostly more negative than the measured ones.", "threshold_shift_of_all_cells_V": {"mean": -1.152, "standard_error": 0.093, "cells": 126, "mean_from_the_stack_with_no_layer": -0.889}, "r2SCAN": {"vacuum_step_hafnia_less_silica_eV": 1.93, "slab_gap_eV": 1.966, "highest_filled_state_shares": {"O": 0.95, "Si": 0.0, "Hf": 0.05, "Ba": 0.0, "Ge": 0.0}, "lowest_empty_state_shares": {"O": 0.68, "Si": 0.27, "Hf": 0.0, "Ba": 0.06, "Ge": 0.0}, "threshold_shift_V": -3.075, "largest_force_left_eV_per_angstrom": 0.12, "dopants": {"Ba": {"effective_coordination_number": 5.54, "oxygen_bond_angstrom": 2.71, "share_of_its_oxygens_on_Si": 0.59, "share_of_its_oxygens_on_Hf": 0.48}, "Ge": {"effective_coordination_number": 3.89, "oxygen_bond_angstrom": 1.749, "share_of_its_oxygens_on_Si": 0.12, "share_of_its_oxygens_on_Hf": 0.62}}, "Si_O_Si_bridges": 41, "oxygens_on_one_Si": 14, "O_O_bonds": 0}, "structure_from_the_learned_potentials": {"cell_angstrom": [10.5, 10.5, 30.0], "elements": "O O O O O O O O O Si O O Si Si O Si Si Si O O O O O O O Si O O O O O Si O O O O O O O O O O Si Si Si O Si O O O Si O O O Si Si O O Si Si Si O Si O Si Si O O Si O Si Si O Hf O O Hf Hf Hf O O Hf Hf O O O O Hf O O O O Hf Hf Hf Hf Hf O O O O Hf Hf O O O Hf O Hf O O O Hf Hf O O Hf O O Hf O Hf O O O Hf Hf O O O O O O Hf O O O O O O O O O O O O Ba O Ba O O O O Ba Ge Ba Ge Ba O Ba O O", "tags": "011011101101010001010010001001110010000111001101111111010001000001001111211122121221111211221111112221122222122211212222221212211111221222121111111111111111111111", "positions_angstrom": [[2.528, 2.356, 7.995], [2.646, 8.467, 10.923], [8.596, 9.972, 10.858], [9.384, 2.866, 5.722], [10.354, 1.539, 12.656], [0.588, 3.866, 11.73], [0.712, 7.745, 13.344], [5.701, 1.542, 8.38], [4.446, 2.111, 10.854], [1.533, 7.596, 10.217], [9.777, 0.232, 5.992], [1.276, 6.122, 10.83], [1.121, 2.605, 8.769], [7.318, 0.681, 16.246], [4.651, 5.591, 5.452], [5.046, 5.304, 8.607], [5.757, 1.38, 6.768], [9.152, 8.877, 9.809], [10.267, 6.33, 7.808], [6.985, 0.09, 12.766], [6.161, 8.542, 8.11], [0.676, 4.146, 8.612], [6.014, 0.711, 15.184], [8.3, 8.687, 6.44], [2.06, 7.514, 8.593], [2.782, 2.344, 6.376], [4.48, 0.621, 13.028], [6.246, 7.569, 5.667], [6.214, 5.723, 7.575], [7.963, 7.722, 9.737], [0.06, 8.291, 10.259], [10.461, 5.286, 11.343], [2.756, 3.814, 5.688], [6.211, 10.37, 6.293], [6.888, 1.503, 10.543], [10.495, 1.789, 7.928], [9.468, 9.701, 8.446], [2.093, 6.323, 6.283], [4.251, 1.66, 6.154], [5.474, 8.843, 14.104], [1.261, 1.895, 10.213], [2.43, 2.097, 12.481], [6.706, 8.83, 6.613], [8.045, 3.649, 6.309], [5.731, 10.362, 13.83], [4.624, 3.276, 13.412], [3.29, 5.213, 6.271], [8.934, 7.299, 14.672], [8.921, 0.531, 18.935], [5.302, 6.642, 9.665], [4.031, 2.098, 12.517], [5.581, 3.959, 9.434], [6.034, 9.305, 10.542], [9.592, 5.81, 12.577], [1.117, 7.121, 7.322], [7.102, 10.487, 11.18], [1.428, 1.684, 5.728], [7.371, 4.934, 5.48], [9.78, 4.975, 8.574], [0.946, 2.297, 11.842], [6.162, 5.963, 5.97], [6.855, 2.518, 6.332], [9.676, 9.382, 6.876], [8.59, 4.231, 7.749], [10.389, 1.69, 6.296], [6.351, 7.944, 9.588], [3.717, 4.89, 7.801], [0.492, 8.458, 6.63], [9.155, 4.626, 17.807], [9.379, 5.185, 10.107], [5.702, 2.374, 9.816], [10.19, 6.668, 13.918], [3.57, 9.104, 24.548], [3.435, 3.998, 19.229], [9.308, 6.051, 18.523], [2.096, 9.882, 15.154], [1.821, 2.703, 24.117], [1.822, 7.952, 24.115], [1.554, 5.264, 16.456], [7.073, 6.663, 24.484], [3.486, 2.747, 20.812], [3.57, 5.288, 23.017], [5.321, 7.951, 24.116], [0.393, 9.017, 17.282], [3.444, 9.069, 17.395], [4.874, 5.882, 14.555], [7.159, 5.928, 20.795], [0.074, 0.038, 23.016], [0.432, 7.912, 20.114], [0.081, 2.716, 20.536], [0.069, 3.854, 24.541], [5.32, 9.418, 22.728], [1.721, 1.606, 20.367], [5.223, 1.626, 20.429], [5.292, 6.554, 20.282], [10.42, 9.618, 19.17], [6.564, 3.526, 18.073], [5.764, 8.245, 19.32], [0.072, 6.664, 24.484], [3.572, 1.414, 24.49], [1.822, 4.167, 22.726], [7.108, 9.851, 18.996], [3.712, 9.418, 19.34], [8.823, 9.422, 22.724], [1.823, 1.441, 22.536], [8.824, 6.693, 22.529], [8.821, 2.701, 24.11], [0.072, 9.106, 24.541], [8.794, 1.969, 20.358], [7.068, 3.852, 24.537], [5.318, 1.439, 22.53], [7.072, 1.412, 24.481], [9.019, 6.738, 20.356], [1.773, 6.483, 20.366], [5.321, 6.69, 22.532], [6.961, 1.651, 17.478], [5.319, 2.702, 24.111], [8.82, 4.171, 22.722], [8.827, 1.442, 22.528], [0.07, 5.287, 23.015], [1.824, 6.689, 22.532], [7.071, 0.036, 23.015], [0.095, 0.194, 20.924], [3.571, 3.855, 24.543], [2.129, 7.109, 16.051], [7.07, 5.288, 23.015], [3.571, 0.037, 23.021], [3.411, 7.741, 20.315], [5.204, 0.216, 18.903], [3.553, 5.352, 20.867], [5.261, 5.201, 18.783], [3.606, 0.2, 20.941], [1.824, 9.416, 22.724], [8.822, 7.954, 24.112], [7.01, 0.314, 20.846], [3.571, 6.662, 24.487], [0.071, 1.413, 24.487], [5.319, 4.169, 22.721], [2.099, 5.537, 18.544], [7.072, 9.104, 24.541], [6.819, 2.828, 20.209], [2.118, 2.653, 18.613], [0.074, 5.505, 20.939], [8.539, 8.542, 19.592], [2.924, 4.036, 15.715], [1.863, 10.434, 19.072], [6.744, 7.216, 15.91], [7.842, 4.708, 16.814], [3.237, 7.694, 13.555], [8.604, 1.131, 15.428], [5.56, 3.489, 16.135], [0.431, 5.446, 14.741], [7.324, 9.685, 16.933], [10.088, 9.913, 14.206], [1.948, 8.805, 16.504], [3.596, 1.326, 16.665], [4.558, 4.27, 14.979], [9.037, 3.476, 14.604], [10.441, 4.171, 16.959], [3.34, 10.358, 9.658], [4.783, 2.671, 18.604], [8.617, 3.486, 18.822]]}, "structure_after_r2SCAN": {"cell_angstrom": [10.5, 10.5, 30.0], "elements": "O O O O O O O O O Si O O Si Si O Si Si Si O O O O O O O Si O O O O O Si O O O O O O O O O O Si Si Si O Si O O O Si O O O Si Si O O Si Si Si O Si O Si Si O O Si O Si Si O Hf O O Hf Hf Hf O O Hf Hf O O O O Hf O O O O Hf Hf Hf Hf Hf O O O O Hf Hf O O O Hf O Hf O O O Hf Hf O O Hf O O Hf O Hf O O O Hf Hf O O O O O O Hf O O O O O O O O O O O O Ba O Ba O O O O Ba Ge Ba Ge Ba O Ba O O", "tags": "011011101101010001010010001001110010000111001101111111010001000001001111211122121221111211221111112221122222122211212222221212211111221222121111111111111111111111", "positions_angstrom": [[2.528, 2.356, 7.995], [2.656, 8.354, 10.951], [8.582, 10.008, 10.816], [9.384, 2.866, 5.722], [10.325, 1.461, 12.605], [0.528, 3.844, 11.743], [0.604, 7.8, 13.164], [5.701, 1.542, 8.38], [4.398, 2.221, 10.798], [1.514, 7.552, 10.221], [9.777, 0.232, 5.992], [1.218, 6.06, 10.756], [1.121, 2.605, 8.769], [7.242, 0.77, 16.094], [4.651, 5.591, 5.452], [5.046, 5.304, 8.607], [5.757, 1.38, 6.768], [9.148, 8.882, 9.817], [10.267, 6.33, 7.808], [6.978, 0.054, 12.76], [6.161, 8.542, 8.11], [0.676, 4.146, 8.612], [5.887, 0.757, 15.08], [8.3, 8.687, 6.44], [2.06, 7.514, 8.593], [2.782, 2.344, 6.376], [4.478, 0.621, 12.827], [6.246, 7.569, 5.667], [6.214, 5.723, 7.575], [7.962, 7.73, 9.726], [0.061, 8.286, 10.226], [10.406, 5.261, 11.336], [2.756, 3.814, 5.688], [6.211, 10.37, 6.293], [6.838, 1.512, 10.565], [10.495, 1.789, 7.928], [9.468, 9.701, 8.446], [2.093, 6.323, 6.283], [4.251, 1.66, 6.154], [5.386, 8.849, 14.01], [1.227, 1.901, 10.204], [2.404, 2.084, 12.426], [6.706, 8.83, 6.613], [8.045, 3.649, 6.309], [5.661, 10.362, 13.755], [4.599, 3.299, 13.346], [3.29, 5.213, 6.271], [8.915, 7.307, 14.639], [8.939, 0.611, 18.748], [5.295, 6.645, 9.652], [4.005, 2.137, 12.462], [5.619, 3.968, 9.394], [6.027, 9.312, 10.533], [9.509, 5.821, 12.522], [1.117, 7.121, 7.322], [7.092, 10.493, 11.18], [1.428, 1.684, 5.728], [7.371, 4.934, 5.48], [9.78, 4.975, 8.574], [0.897, 2.276, 11.838], [6.162, 5.963, 5.97], [6.855, 2.518, 6.332], [9.676, 9.382, 6.876], [8.59, 4.231, 7.749], [10.389, 1.69, 6.296], [6.345, 7.949, 9.594], [3.717, 4.89, 7.801], [0.492, 8.458, 6.63], [9.176, 4.692, 17.682], [9.332, 5.138, 10.09], [5.686, 2.39, 9.804], [10.153, 6.708, 13.832], [3.6, 9.169, 24.38], [3.466, 4.076, 19.089], [9.379, 6.124, 18.36], [2.119, 9.896, 14.969], [1.851, 2.768, 23.95], [1.851, 8.017, 23.947], [1.549, 5.31, 16.37], [7.102, 6.728, 24.316], [3.508, 2.822, 20.66], [3.6, 5.353, 22.849], [5.351, 8.016, 23.948], [0.372, 9.184, 17.063], [3.457, 9.121, 17.237], [4.892, 5.924, 14.425], [7.195, 6.019, 20.603], [0.104, 0.103, 22.849], [0.475, 7.994, 19.908], [0.113, 2.787, 20.377], [0.098, 3.919, 24.373], [5.349, 9.483, 22.56], [1.744, 1.681, 20.212], [5.241, 1.686, 20.277], [5.321, 6.635, 20.124], [10.435, 9.707, 19.005], [6.588, 3.602, 17.978], [5.793, 8.303, 19.119], [0.102, 6.729, 24.316], [3.602, 1.479, 24.322], [1.851, 4.232, 22.558], [7.134, 9.926, 18.833], [3.744, 9.486, 19.186], [8.853, 9.487, 22.556], [1.853, 1.506, 22.368], [8.854, 6.758, 22.362], [8.851, 2.766, 23.942], [0.102, 9.17, 24.374], [8.836, 2.018, 20.216], [7.098, 3.917, 24.369], [5.347, 1.504, 22.362], [7.102, 1.477, 24.313], [9.055, 6.822, 20.202], [1.8, 6.568, 20.224], [5.351, 6.755, 22.364], [6.96, 1.728, 17.339], [5.349, 2.767, 23.943], [8.85, 4.236, 22.555], [8.856, 1.507, 22.36], [0.1, 5.352, 22.848], [1.853, 6.754, 22.364], [7.101, 0.101, 22.847], [0.103, 0.274, 20.74], [3.601, 3.92, 24.375], [2.066, 7.172, 15.965], [7.1, 5.352, 22.847], [3.601, 0.102, 22.853], [3.453, 7.815, 20.16], [5.22, 0.281, 18.731], [3.586, 5.429, 20.698], [5.284, 5.281, 18.613], [3.635, 0.263, 20.77], [1.854, 9.481, 22.556], [8.852, 8.019, 23.944], [7.036, 0.368, 20.666], [3.6, 6.727, 24.319], [0.101, 1.478, 24.319], [5.348, 4.234, 22.553], [2.115, 5.6, 18.391], [7.101, 9.168, 24.373], [6.841, 2.887, 20.062], [2.146, 2.738, 18.453], [0.106, 5.594, 20.77], [8.573, 8.614, 19.392], [2.939, 4.11, 15.615], [1.899, 10.516, 18.896], [6.695, 7.26, 15.915], [7.851, 4.797, 16.704], [3.157, 7.674, 13.55], [8.476, 1.235, 15.208], [5.611, 3.55, 16.001], [0.468, 5.503, 14.596], [7.323, 9.764, 16.74], [10.024, 9.905, 14.32], [1.956, 8.885, 16.372], [3.537, 1.408, 16.599], [4.573, 4.329, 14.899], [8.96, 3.584, 14.543], [10.433, 4.206, 16.799], [3.295, 10.397, 9.979], [4.805, 2.743, 18.461], [8.646, 3.555, 18.689]]}, "run_times": ["melt and quench of 2 cells with the learned potential PET-MAD, 64 runs (162 atoms): 2,371 to 5,927 s each on 4 vCPUs (AMD EPYC, Intel Xeon).", "r²SCAN relaxation, 126 runs (162 atoms): 121 to 983 s each on 16 vCPUs (AMD EPYC, Intel Xeon).", "HSE06 single point, 4 runs (162 atoms): 377 to 1,024 s each on 16 vCPUs (AMD EPYC, Intel Xeon).", "r²SCAN relaxation (162 atoms): 635 s on 16 vCPUs (AMD EPYC)."]}